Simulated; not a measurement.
{"formula": "GeP7", "space_group": "P2_1/c", "property": "spin–orbit splittings at the band edges", "method": {"name": "r²SCAN with spin–orbit coupling", "program": "dft", "known_error": "In our tests on 11 semiconductors with no atom heavier than tellurium, r²SCAN's split-off energies were typically 5% under the measured ones (in Carrier and Wei, arXiv:cond-mat/0403409), while its gaps are usually too narrow, and its spin splittings have had only one test against measurement (Sakano et al., arXiv:1205.3005)."}, "notes": ["The bands, and so the gap, were made self-consistent with spin–orbit coupling, with no atom moved.", "The crystal has an inversion, which with time reversal keeps every level twofold, so no band's spins are split.", "Coordinates of k are in the reciprocal axes of the conventional cell."], "values": {"r²SCAN_gap_without_the_coupling_eV": 0.77, "r²SCAN_gap_with_the_coupling_eV": 0.77, "valence_top_at": "zone-boundary point k = (0.5, 0, 0)", "conduction_bottom_at": "near k = (0.08, 0.33, −0.33)", "valence_spin_splitting_meV": 0, "valence_spin_splitting_coefficient_α_eV_Å": 0, "conduction_spin_splitting_meV": 0, "conduction_spin_splitting_coefficient_α_eV_Å": 0}, "structure": {"cell": {"a": 9.705, "b": 6.571, "c": 12.711, "beta": 121.2}, "sites": [["Ge", "4e", 0.151, 0.0618, 0.3932], ["P", "4e", 0.0437, 0.0733, 0.8192], ["P", "4e", 0.0539, 0.0949, 0.0839], ["P", "4e", 0.2722, 0.597, 0.4083], ["P", "4e", 0.2871, 0.564, 0.6868], ["P", "4e", 0.3618, 0.0652, 0.803], ["P", "4e", 0.3832, 0.1098, 0.3606], ["P", "4e", 0.3968, 0.0801, 0.0886]], "relaxed_in": "r²SCAN", "starting_structure": "a guess, made by putting other elements into another crystal's structure, and relaxing or resizing it with learned potentials"}, "ground_state": {"method": "r²SCAN", "program": "dft", "energy_above_hull_meV_per_atom": 79, "magnetic_order": "none"}, "notes_on_the_results": {"notes": ["Without the coupling, neither edge is a threefold level that lies clear of the other bands, so no split-off energy is given.", "The remaining notes are on the crystal's structure and ground state.", "At its size, the gap in r²SCAN is typically 20 to 40% too narrow, by our tests, and can be under half the real one."]}, "run_times": {"this_property": ["r²SCAN+SOC single point with band energies (32 atoms, 24 k-points, with a search for the band edges over many further k-points): 51 s on 16 vCPUs (AMD EPYC)."]}}